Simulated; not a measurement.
{"formula": "Fe2CoSi", "space_group": "Pmmm", "property": "plasma frequency and Fermi velocity", "method": {"name": "r²SCAN", "program": "The DFT code and BoltzTraP2 26.3.1", "known_error": "In our tests on 28 metals, its plasma frequencies missed the measured ones by 13% in the median and were mostly too high, most of all in the magnets Fe and FeSn, at 1.7 and 2.6 times the measured."}, "notes": ["BoltzTraP2 interpolated the bands from 702 irreducible k-points. The sums over the Fermi surface are at 300 K, without spin–orbit coupling. The plasma frequency is Drude's, unscreened. All electrons are taken to have one mean free path λ, which isn't calculated. Correlations that make electrons heavier are left out.", "These are the figures of the magnetic order that is given, and can change much with that order.", "The remaining notes are on the crystal's structure and ground state.", "r²SCAN puts the magnetic metals Cr, Fe and Co too low in energy beside many of their compounds, so one that has been made can seem unstable, most of all where that element is among its competing phases.", "r²SCAN can give a metal moments that are too large, or that the real one lacks, and can choose the wrong order."], "caution": "The crystal's structure or ground state is in some doubt; see the notes after the results.", "values": {"plasma_frequency_eV": 4.56, "rms_fermi_velocity_1e5_m_per_s": 3.99, "resistivity_times_mean_free_path_1e-16_ohm_m2": 10.7, "lowest_plasma_frequency_eV": 4.44, "highest_plasma_frequency_eV": 4.69, "resistivity_times_mean_free_path_along_best_axis_1e-16_ohm_m2": 9.75, "resistivity_times_mean_free_path_along_worst_axis_1e-16_ohm_m2": 11.4, "spin_polarisation_of_current_percent": 49}, "structure": {"cell": {"a": 2.839, "b": 3.918, "c": 3.946}, "sites": [["Fe", "1a", 0, 0, 0], ["Fe", "1f", 0.5, 0.5, 0], ["Co", "1d", 0.5, 0, 0.5], ["Si", "1g", 0, 0.5, 0.5]], "relaxed_in": "r²SCAN", "starting_structure": "a calculated one from the Alexandria database"}, "ground_state": {"method": "r²SCAN", "program": "dft", "energy_above_hull_meV_per_atom": 76, "magnetic_order": "ferromagnetic"}, "notes_on_the_results": {"notes": ["The plasma frequency is 4.69 eV along a, 4.55 along c and 4.44 along b, with a root mean square of 4.56.", "The resistivity times λ is 9.75 × 10⁻¹⁶ Ω m² along a, 11.0 along c and 11.4 along b, with a harmonic mean of 10.7.", "The mean plasma frequency is 3.93 eV for the majority spin and 2.31 eV for the minority spin, which add in squares. In these sums the two spins have 0.22 and 0.32 states per eV and atom, with root-mean-square velocities of 5.38 and 2.63 × 10⁵ m/s. With one relaxation time, the current's spin polarisation is 49%, in favour of the majority spin.", "The remaining notes are on the crystal's structure and ground state.", "Another structure of this formula, one from the Materials Project in space group F-43m, lies 63 meV per atom below the crystal."]}, "run_times": {"this_property": ["r²SCAN single point with band energies, 3 runs (4 atoms, 4,608 k-points, spin-polarised): from 17 s (bands at 702 k-points) to 18 s (bands at 275 k-points) on 16 vCPUs (AMD EPYC), summing to 52 s.", "BoltzTraP2, band interpolation and Boltzmann transport, 2 runs (4 atoms, 9 bands): 13 s (275 irreducible k-points) and 13 s (702 irreducible k-points) on 4 vCPUs (AMD EPYC).", "Together these used 16 vCPU-minutes."]}}